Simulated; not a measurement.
{"formula": "Ca2VWO6", "space_group": "I4/m", "property": "altermagnetism and spin splitting", "method": {"name": "r²SCAN+U (U = 1 eV on V and 3 eV on W)", "program": "dft", "known_error": "Its classing of a given order agreed with a second analysis for all 137 antiferromagnets in our tests, so it is as sure as the calculated order and structure."}, "notes": ["These values belong to the calculated collinear order, which may well not be the real one, and another order would have others.", "The values leave out spin–orbit coupling.", "The remaining notes are on the crystal's structure and ground state.", "The gap in r²SCAN+U may be too narrow, but a U on Mo or W can also open a gap in a crystal that is really a metal.", "The magnetic orders were compared without spin–orbit coupling, which is strong on W, and can change which is lowest.", "r²SCAN+U can choose the wrong magnetic order, or give one to a crystal that really has none."], "caution": "The crystal's structure or ground state is in some doubt; see the notes after the results.", "structure": {"cell": {"a": 5.451, "c": 7.818}, "sites": [["Ca", "4d", 0, 0.5, 0.25], ["V", "2a", 0, 0, 0], ["W", "2b", 0, 0, 0.5], ["O", "4e", 0, 0, 0.2572], ["O", "8h", 0.1869, 0.3097, 0]], "relaxed_in": "r²SCAN+U (U = 1 eV on V and 3 eV on W)", "starting_structure": "a calculated one from the Open Quantum Materials Database"}, "values": {"is_altermagnet": false, "largest_spin_moment_within_a_sphere_μB": 1.45}, "ground_state": {"method": "r²SCAN+U", "program": "dft", "energy_above_hull_meV_per_atom": 37, "magnetic_order": "antiferromagnetic"}, "notes_on_the_results": {"notes": ["In the calculated order, spins are opposed in half of the V–W pairs at 3.85 Å and in none at 3.91 Å. The real crystal's pattern can be another.", "It isn't an altermagnet, since a translation takes one spin's atoms to the other's, which makes the two spins' bands the same at every k-point. None of the orders that were searched is one.", "The remaining notes are on the crystal's structure and ground state.", "Another structure of this formula, one from the Materials Project in space group P2_1/c, lies 34 meV per atom below the crystal.", "The lowest calculated mixture of competing phases rests on the fitted energy of W, with which that metal's compounds are usually off by 0.1 eV for each of its atoms, and seldom by over 0.3. Alloys and other metal-rich compounds of W are left out in r²SCAN+U, and one of them might lower the mixture."]}}